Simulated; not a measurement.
{"formula": "LiCdBO3", "space_group": "P-6", "property": "electric field gradients and quadrupole couplings", "method": {"name": "r²SCAN", "program": "dft", "known_error": "In our tests on 74 crystals, 83 quadrupole couplings of various elements lay typically 10% from the measured ones, and within 25% four times in five, though small ones can be far off."}, "notes": ["The gradients are for atoms at rest. Vzz is the tensor's principal value of largest size. A coupling is the size of eQVzz/h, for the isotope's tabulated quadrupole moment Q (Stone, IAEA, INDC(NDS)-0833, 2021). A site's number counts its element's sites in the structure's order.", "The remaining notes are on the crystal's structure and ground state.", "The gap in r²SCAN is typically 20 to 30% too narrow, by our tests."], "values": {"sites": {"Li": {"Vzz_1e21_V_per_m2": -0.033, "asymmetry": 0.65, "isotope": "7Li", "quadrupole_coupling_size_MHz": 0.032, "highest_NQR_line_MHz": 0.017}, "Cd": {"Vzz_1e21_V_per_m2": -3.34, "asymmetry": 0.55}, "B1": {"Vzz_1e21_V_per_m2": 2.8, "asymmetry": 0.0, "Vzz_axis": "along c", "isotope": "11B", "quadrupole_coupling_size_MHz": 2.75, "highest_NQR_line_MHz": 1.37}, "B2": {"Vzz_1e21_V_per_m2": 2.84, "asymmetry": 0.0, "Vzz_axis": "along c", "isotope": "11B", "quadrupole_coupling_size_MHz": 2.79, "highest_NQR_line_MHz": 1.39}, "B3": {"Vzz_1e21_V_per_m2": 2.73, "asymmetry": 0.0, "Vzz_axis": "along c", "isotope": "11B", "quadrupole_coupling_size_MHz": 2.67, "highest_NQR_line_MHz": 1.34}, "O1": {"Vzz_1e21_V_per_m2": -6.88, "asymmetry": 0.42, "isotope": "17O", "quadrupole_coupling_size_MHz": 4.26, "highest_NQR_line_MHz": 1.24}, "O2": {"Vzz_1e21_V_per_m2": -6.34, "asymmetry": 0.4, "isotope": "17O", "quadrupole_coupling_size_MHz": 3.92, "highest_NQR_line_MHz": 1.14}, "O3": {"Vzz_1e21_V_per_m2": 5.3, "asymmetry": 0.35, "isotope": "17O", "quadrupole_coupling_size_MHz": 3.28, "highest_NQR_line_MHz": 0.961}}}, "structure": {"cell": {"a": 8.312, "c": 3.255}, "sites": [["Li", "3j", 0.3832, 0.0413, 0], ["Cd", "3k", 0.0302, 0.7027, 0.5], ["B", "1a", 0, 0, 0], ["B", "1c", "1/3", "2/3", 0], ["B", "1f", "2/3", "1/3", 0.5], ["O", "3j", 0.1915, 0.1055, 0], ["O", "3j", 0.2276, 0.4755, 0], ["O", "3k", 0.5402, 0.1446, 0.5]], "relaxed_in": "r²SCAN", "starting_structure": "a measured one from the Crystallography Open Database"}, "ground_state": {"method": "r²SCAN", "program": "dft", "energy_above_hull_meV_per_atom": 0, "magnetic_order": "none"}, "notes_on_the_results": {"notes": ["By Löwdin's projections, B1's p orbital along the axis of Vzz holds 0.58 electrons, and the two across it 0.65 each on average; B2's p orbital along the axis of Vzz holds 0.56 electrons, and the two across it 0.65 each on average; B3's p orbital along the axis of Vzz holds 0.56 electrons, and the two across it 0.65 each on average. These counts move charge from anions to cations, so they compare only between sites with like neighbours, and to about 0.03 electron. In our tests an imbalance of under 0.2 electron followed the gradient poorly."]}, "run_times": {"this_property": ["r²SCAN single point with electric field gradients (18 atoms, 300 k-points): 18 s on 4 vCPUs (AMD EPYC).", "r²SCAN single point (18 atoms, 300 k-points): 28 s on 4 vCPUs (AMD EPYC).", "Together these used 3.1 vCPU-minutes."]}}